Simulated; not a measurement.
{"material": "amorphous Al₇₉Zr₂₁ oxide", "nominal_atomic_percent": {"Al": 30.33, "O": 61.61, "Zr": 8.06}, "how_its_cells_were_made": "The learned potential PET-MAD-S 1.6 cooled 6 melts of about 99 atoms (starting temperature 3500 to 4100 K) at 76 to 90 K/ps, with its pressure corrected to DFT's, to 45% of their starting temperature, and then to 300 K in a few ps. VASP, in r²SCAN+rVV10 without spin, then relaxed each glass's atoms and volume at 0 K. Springs kept the hot anions from pairing. So fast a quench leaves more disorder than a real glass has, and the composition may really crystallise or unmix.", "cell": "Number 5 of 6. One cell's values scatter about the glass's.", "atoms_in_the_cell": {"Al": 30, "O": 61, "Zr": 8}, "structure": {"method": "A learned potential's quench, last relaxed in r²SCAN+rVV10 by our DFT code.", "cubic_cell_side_angstrom": 10.4, "positions_angstrom": {"Al": [[9.51, 2.94, 3.84], [7.48, 7.01, 8.76], [1.82, 0.39, 1.09], [0.25, 10.39, 7.77], [9.57, 1.91, 10.09], [6.54, 4.34, 9.15], [6.86, 2.67, 1.26], [9.9, 5.28, 2.36], [3.98, 6.03, 10.14], [5.28, 5.79, 6.69], [3.11, 4.41, 5.41], [6.43, 8.9, 4.2], [2.61, 8.74, 9.18], [5.14, 8.51, 1.87], [9.68, 4.71, 8.78], [0.44, 5.85, 5.1], [1.04, 8.15, 2.7], [4.67, 0.28, 5.24], [8.39, 8.19, 1.61], [5.25, 2.63, 7.03], [5.14, 8.4, 7.31], [0.44, 2.87, 6.19], [2.45, 2.43, 7.96], [7.1, 5.87, 1.09], [9.1, 0.4, 1.79], [8.14, 9.85, 9.3], [7.95, 3.53, 6.68], [7.24, 1.28, 4.37], [10.16, 7.77, 7.69], [0.99, 6.78, 10.34]], "O": [[10.35, 4.18, 5.06], [8.65, 8.3, 8.53], [4.71, 8.25, 3.6], [6.23, 2.57, 2.9], [6.73, 3.04, 7.97], [2.54, 7.1, 3.06], [3.12, 9.75, 5.71], [8.69, 6.43, 1.59], [6.96, 4.9, 6.14], [6.04, 5.62, 2.45], [5.1, 5.3, 8.97], [7.54, 7.41, 4.59], [8.64, 1.45, 3.12], [6.34, 7.14, 7.46], [1.84, 9.93, 2.61], [3.48, 1.31, 4.25], [3.4, 4.81, 0.92], [4.91, 5.93, 4.8], [5.36, 2.06, 0.49], [2.7, 1.87, 1.59], [9.91, 6.88, 6.2], [0.37, 1.73, 4.78], [3.98, 7.14, 6.8], [9.89, 9.45, 6.55], [8.13, 1.67, 0.62], [8.55, 9.57, 0.56], [0.07, 6.31, 8.85], [1.16, 1.37, 7.3], [10.39, 6.59, 3.54], [9.59, 3.56, 7.41], [7.0, 4.23, 0.44], [6.95, 7.21, 10.38], [8.46, 4.48, 3.28], [0.2, 3.55, 2.47], [2.1, 3.43, 6.52], [4.48, 4.15, 6.56], [6.5, 10.27, 8.99], [9.97, 3.59, 10.07], [5.56, 9.22, 5.85], [4.5, 7.14, 1.01], [7.86, 9.95, 4.76], [0.84, 8.18, 0.91], [9.57, 9.08, 2.77], [1.12, 8.65, 4.57], [3.27, 4.1, 3.67], [8.0, 5.31, 8.68], [9.39, 0.66, 8.81], [0.78, 5.49, 1.06], [4.09, 1.75, 8.05], [4.22, 9.09, 8.6], [2.04, 3.09, 9.48], [0.19, 1.04, 0.89], [6.84, 8.55, 2.38], [1.06, 8.87, 8.33], [8.2, 2.55, 5.27], [2.6, 10.32, 10.0], [2.6, 6.99, 9.56], [5.77, 1.59, 5.77], [2.15, 5.94, 5.46], [5.74, 0.22, 3.71], [4.67, 10.1, 1.26]], "Zr": [[1.65, 3.59, 0.95], [7.02, 5.54, 4.23], [3.97, 5.73, 2.73], [9.31, 8.56, 4.85], [1.74, 0.3, 4.49], [4.56, 1.47, 2.47], [3.21, 7.75, 5.0], [4.78, 0.48, 9.69]]}}, "density": {"method": "The volume that VASP's r²SCAN+rVV10 gave after the learned potential's quench.", "known_error": "It was 4% from the measured density (root mean square) in 45 oxide glasses and dense films.", "g_per_cm3": 3.71}, "thermal_conductivity": {"method": "Calculated by the harmonic theory of Allen and Feldman, in r²SCAN+rVV10 without spin, by our plane-wave PAW DFT code. That relaxed the cell's atoms again at its volume, to 0.003 eV/Å, and found its force constants by perturbation theory, at 500 eV and Γ. They were interpolated to 4×4×4 wavevectors, with the long-ranged forces of the Born charges. A mode's diffusivity sums its couplings to the others by the heat flux, and we gave that sum's delta function a Gaussian's standard deviation of 1.4 meV, which is four spacings of the lower half of the modes. The modes have Bose–Einstein statistics, and the structure is frozen at every temperature. Anharmonicity, the long free paths of sound waves, any electrons' heat and a film's interfaces are left out.", "known_error": "It usually reads low, and it failed its check on films. For about 55 bulk oxide glasses at room temperature, it gave a median 0.8 of the measured value, and 0.65 to 1.1 for eight in ten. About a quarter of those were measured as diffusivities, which we multiplied by our own heat capacities. For 19 oxide and nitride films the median was 0.8 too, but that range was 0.5 to 1.6, and it predicted the changes between one laboratory's films no better than assuming none. In–Zn and In–Ga–Zn oxides read 0.45 to 0.75, and no oxide of Hf or Zr could be checked. Other temperatures are nearly unchecked, and the cold values can be much lower still, as Si₃N₄'s was at 100 K.", "at_300_k_w_per_m_k": 1.3, "along_x_y_and_z_at_300_k_w_per_m_k": [1.34, 1.33, 1.24], "by_temperature_w_per_m_k": {"100 K": 0.523, "150 K": 0.809, "200 K": 1.03, "250 K": 1.19, "300 K": 1.3, "400 K": 1.46, "500 K": 1.54, "600 K": 1.6}}, "dielectric_response": {"method": "Perturbation theory in r²SCAN+rVV10 by our DFT code, on a shifted 2×2×2 mesh, with the ions' part from the harmonic modes at Γ. One soft mode can dominate that part in a cell.", "known_error": "These weren't themselves checked against measurements. In 356 oxide cells both constants were a median 2% above those of a method in VASP, whose static constant erred by about 25% against measured oxides. That one was 1.6 to 1.8 times too high for five of nine films with much La or Zr, and only 0.4 to 0.6 of the four highest measured constants, those of Nb₂O₅, SrTa₂O₆, LaLuO₃ and a bismuth borate.", "electronic_dielectric_constant": 3.22, "static_dielectric_constant": 15.2, "mean_born_charges_e": {"Al": 2.85, "O": -2.0, "Zr": 4.56}}, "run_times": ["r²SCAN+rVV10 relaxation, perturbation theory with a field and Allen–Feldman sums in our DFT code (99 atoms): 384 s on 16 vCPUs (AMD EPYC)."]}